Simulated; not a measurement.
{"formula": "Ti4NbFe5", "space_group": "P4/mmm", "property": "orbital make-up of the electronic states", "method": {"name": "r²SCAN, with Löwdin's projections of the states", "program": "our DFT code", "known_error": "In our tests on 61 crystals, our DFT code and VASP agreed within 0.05 eV on a centre and 1 point on a share nine times in ten, but another choice of orbitals often changes a share by 10 to 60% of itself, and typically moves a centre by 0.1 eV, or by 0.3 for an early metal's d and 0.7 for a metal's p."}, "notes": ["Our DFT code projects the states on free atoms' orbitals, made orthogonal by Löwdin's method, and our own script averages over energy, so counts and shares are approximate.", "A shell's centre is the mean energy of the middle 80% of its filled states, over all its element's atoms, and its marks are the means around their 10% and 90% points. Its count includes its share of the bonds, so a formally empty shell has one too.", "Energies are from the Fermi level, and states are counted down to −12 eV, or −17 for Ti 3d and Nb 4d. A shell may have gaps between its marks, so its centre is a mean and needn't be a level. Weight in a distant band can pull a mark far out, and the centre too.", "Densities of states are of both spins, and are converged to about 5%, except beside narrow peaks and in dips. Those at the Fermi level are averaged over about 0.1 eV, so beside a steep edge they take in its tail.", "The rest of the states lies in shells that aren't named, such as most elements' outer s, or in no orbital, as between the atoms. Most metals' empty p shells aren't projected on, so their neighbours' counts and shares take in part of that weight.", "The remaining notes are on the crystal's structure and ground state.", "r²SCAN puts the magnetic metals Cr, Fe and Co too low in energy beside many of their compounds, so one that has been made can seem unstable, most of all where that element is among its competing phases.", "r²SCAN can give a metal moments that are too large, or that the real one lacks, and can choose the wrong order."], "caution": "The crystal's structure or ground state is in some doubt; see the notes after the results.", "structure": {"cell": {"a": 2.954, "c": 15.028}, "sites": [["Ti", "2g", 0, 0, 0.2059], ["Ti", "2g", 0, 0, 0.402], ["Nb", "1a", 0, 0, 0], ["Fe", "1d", 0.5, 0.5, 0.5], ["Fe", "2h", 0.5, 0.5, 0.107], ["Fe", "2h", 0.5, 0.5, 0.3048]], "relaxed_in": "r²SCAN", "starting_structure": "a calculated one from the Alexandria database"}, "values": {"filled_shells": {"Ti 3d": {"electrons_per_atom": 2.9, "centre_eV": -2.28, "lower_mark_eV": -3.8, "upper_mark_eV": -1.0}, "Nb 4d": {"electrons_per_atom": 4.4, "centre_eV": -2.74, "lower_mark_eV": -4.5, "upper_mark_eV": -0.9}, "Fe 3d": {"electrons_per_atom": 6.9, "centre_eV": -1.97, "lower_mark_eV": -3.4, "upper_mark_eV": -0.9}}, "states_at_the_fermi_level_per_eV_per_atom": 0.4, "mean_states_per_eV_per_atom_in_ranges_from_the_fermi_level": {"−1.5 to 0 eV": 1.16, "−0.3 to 0 eV": 0.4, "0 to 0.3 eV": 0.42, "0 to 1.5 eV": 1.09}, "shares_at_the_fermi_level_percent": {"Fe 3d": 40, "Ti 3d": 25, "Nb 4d": 17, "the rest": 19}, "states_at_the_fermi_level_per_eV_per_atom_of_its_element": {"Ti 3d": 0.24, "Nb 4d": 0.66, "Fe 3d": 0.32}}, "ground_state": {"method": "r²SCAN", "program": "our DFT code", "energy_above_hull_meV_per_atom": 50, "magnetic_order": "antiferromagnetic"}, "notes_on_the_results": {"notes": ["Within 1.5 eV of the Fermi level the density of states, per eV and atom and averaged over about 0.1 eV, is highest (2.53) at −1.40 eV. It stays above half of that from −2.43 to −0.98 eV, which reaches beyond those 1.5 eV. Within 1.5 eV of the Fermi level it is lowest (0.36) at −0.35 eV.", "The remaining notes are on the crystal's structure and ground state.", "In its magnetic order, a distortion strains the crystal by up to 0.2%, which is averaged out in the structure that is given."]}, "run_times": {"this_property": ["Our DFT code, r²SCAN single point with density of states (20 atoms, 216 k-points, 1,210-point k-mesh for the density of states, spin-polarised): 4.0 min on 16 vCPUs (AMD EPYC)."]}}